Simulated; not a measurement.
{"material": "amorphous Ni₅₂Hf₃₅Al₁₃", "nominal_atomic_percent": {"Al": 13.0, "Hf": 35.0, "Ni": 52.0}, "how_its_cells_were_made": "The learned potential PET-MAD-S 1.6 cooled 6 melts of about 100 atoms (starting temperature 2400 to 2700 K) at 26 to 29 K/ps, with its pressure corrected to DFT's, to 45% of their starting temperature, and then to 300 K in a few ps. VASP, in r²SCAN at one k-point, without spin, then relaxed each glass's atoms and volume at 0 K. So fast a quench leaves more disorder than a real glass has, and the composition may really crystallise or unmix.", "cells": 6, "density": {"method": "The volume that VASP's r²SCAN gave after the learned potential's quench.", "known_error": "Against 31 measured amorphous metals it was 3% high on average, and its root-mean-square error in a change was 9%.", "g_per_cm3": 10.8}, "resistivity": {"method": "Calculated by the Kubo–Greenwood formula, in r²SCAN without spin, by our plane-wave PAW DFT code, at 500 eV on a shifted 3×3×3 mesh. The formula's delta function is broadened to a half-width of 0.1 eV at 1/e of its height. The cells' conductivities are averaged over the axes and then over the cells. The structure is VASP's relaxed one, with no thermal motion, so the temperature enters only by the Fermi function. Spin–orbit coupling, localisation beyond the cell, and a real sample's impurities, voids and surfaces are left out.", "known_error": "It narrowly missed our bar on 93 measured amorphous metals with under 40% of Mn, Fe and Co. It was about 10% low on average, and the root-mean-square error of the logarithm was 26% (32% among films), against 53% for one constant. By a split made afterwards, the 71 that are based on transition metals give 21% against 28%, with 83% of clearly different pairs in the right order, where our bar is 85%. All ten that measure over 300 µΩ cm came out at 0.4 to 0.7 of that. Only one of the 93 held nitrogen, and none was a boride or phosphide of an early transition metal.", "numerical_tests": "In tests on other cells, a 4×4×4 mesh moved seven resistivities by −2 to +7%. In PBEsol, 200 atoms moved three glasses' by about 1%, and raised a better conductor's by 19%. Our own sum on VASP's matrix elements agreed within 3% in three cells, in r²SCAN and PBEsol.", "cautions": ["Some of these results are doubtful; see the notes after them."], "at_300_k_microohm_cm": 171.0, "its_standard_error_over_the_cells": 4.0, "by_cell_microohm_cm": {"1": 176.0, "2": 175.0, "3": 182.0, "4": 157.0, "5": 165.0, "6": 173.0}, "at_other_broadenings_microohm_cm": {"0.05 eV": 179.0, "0.2 eV": 173.0, "0.4 eV": 172.0}, "notes_on_the_results": {"cautions": ["In cell 1, Bragg reflections are stronger than in most of our glasses, and such partial order can lower the resistivity.", "Among the checked alloys that were calculated at 100 to 200 µΩ cm, one constant did as well as this method (22%), so a small difference from another such alloy may not be real."]}}, "thermal_conductivity": {"method": "The electrons' part is from the same Kubo–Greenwood sums, in r²SCAN without spin, by our plane-wave PAW DFT code. The vibrations' part is by the harmonic theory of Allen and Feldman, in r²SCAN without spin, by our plane-wave PAW DFT code. That relaxed the atoms of cells 1 and 2 again, and found the force constants by perturbation theory, at 500 eV and Γ with the levels smeared by 0.2 eV. They were interpolated to 4×4×4 wavevectors, and the theory's delta function was given a standard deviation of 0.51 to 0.55 meV. The structure is frozen at every temperature. Anharmonicity and the long free paths of sound waves are left out.", "known_error": "It failed our check on 17 totals from laboratories, with a root-mean-square error of the logarithm of 44%, against 42% for a guess from one resistivity for all. Without one paper's three Fe–Sn films, whose values are indirect, those are 27 and 39%. By a split made afterwards, the seven non-magnetic ones, all bulk glasses of Zr or Pd, give 9 and 15%, but are too few to judge by. The electrons' part has the resistivity's error. In five non-magnetic glasses the vibrations' part was 0.4 to 0.8 of what the measured total leaves after the Wiedemann–Franz law. Only room temperature was compared.", "total_at_300_k_w_per_m_k": 4.63, "electrons_part_at_300_k_w_per_m_k": 4.19, "their_lorenz_number_v2_per_k2": 2.39e-08, "vibrations_part_at_300_k_w_per_m_k": 0.44, "total_by_temperature_w_per_m_k": {"100 K": 1.81, "150 K": 2.54, "200 K": 3.25, "250 K": 3.94, "300 K": 4.63, "400 K": 5.99, "500 K": 7.36, "600 K": 8.72}}, "thermopower": {"method": "The same Kubo–Greenwood sums, in r²SCAN without spin, by our plane-wave PAW DFT code.", "known_error": "It isn't converged in the mesh or the broadening, and halving or doubling that flipped its sign in about a third of 270 alloys. In three papers' nine glasses, eight of them based on Ca or Ga, its sign was right, and its root-mean-square error was 4 µV/K, against 6 for guessing zero. It didn't follow their changes with composition.", "at_300_k_microvolt_per_k": 3.3, "its_standard_error_over_the_cells": 2.0, "at_other_broadenings_microvolt_per_k": {"0.05 eV": 3.5, "0.2 eV": 2.7}}, "density_of_states": {"method": "Our sums over the same levels, in r²SCAN without spin, by our plane-wave PAW DFT code, each broadened by exp(−x²/s²) with s = 0.15 eV, and counting both spins.", "known_error": "It wasn't checked against measurements. A measured Sommerfeld coefficient is larger than the bare one, by the electrons' coupling to vibrations and spins.", "at_the_fermi_level_per_ev_and_atom": 0.65, "bare_sommerfeld_coefficient_mj_per_k2_and_mole_of_atoms": 1.5, "by_depth_below_the_fermi_level_per_ev_and_atom": {"0.5 eV": 0.74, "1 eV": 1.0, "1.5 eV": 1.8, "2 eV": 2.06, "2.5 eV": 2.16, "3 eV": 1.86, "3.5 eV": 1.23, "4 eV": 0.91, "4.5 eV": 0.5, "5 eV": 0.33, "5.5 eV": 0.24, "6 eV": 0.18, "6.5 eV": 0.15, "7 eV": 0.12, "7.5 eV": 0.12, "8 eV": 0.1}}, "thermodynamics": {"method": "Our harmonic sums over the modes of cells 1 and 2, in r²SCAN without spin, by our plane-wave PAW DFT code, at constant volume and with no part for electrons or spins.", "known_error": "They weren't checked against measurements. They leave out anharmonicity, expansion, the glass transition and the configurational entropy.", "heat_capacity_j_per_g_k": {"100 K": 0.164, "150 K": 0.205, "200 K": 0.225, "250 K": 0.236, "300 K": 0.243, "400 K": 0.25, "500 K": 0.253, "600 K": 0.255}, "vibrational_entropy_at_300_k_j_per_k_and_mole_of_atoms": 34.4, "zero_point_energy_mev_per_atom": 31.4}, "run_times": ["r²SCAN ground state and Kubo–Greenwood sums in our DFT code, 6 runs (96 to 104 atoms): 341 to 474 s each on 16 vCPUs (AMD EPYC).", "r²SCAN relaxation, perturbation theory and Allen–Feldman sums in our DFT code, 2 runs (96 to 102 atoms): 1,067 to 1,144 s each on 16 vCPUs (AMD EPYC)."]}